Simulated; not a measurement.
{"formula": "La3Zn2Al", "space_group": "P-3m1", "property": "optical response and colour of a metal", "method": {"name": "r²SCAN", "program": "dft", "known_error": "In our tests on 21 metals, its reflectance near 633 nm missed the measured one by 4 percentage points in the median, but by 19 to 28 in copper, TiN and AuAl₂, and in an earlier test by 38 in VN."}, "notes": ["The spectrum is that of independent particles, without local fields or spin–orbit coupling. The free electrons' damping isn't calculated, but taken as 0.1 eV. The transitions between bands are smeared by 0.1 eV, and their lifetimes, which would smooth peaks and dips, are left out.", "A reflectance is a flat surface's at normal incidence, and the colour is that of its mirror reflection in daylight. They and ε are means over polarisations. The film is free-standing and has that mean ε, and the sunlight is AM1.5G. The sphere is far smaller than the wavelength, and a value for a range is a mean over photon energy. The dip is the lowest clear local minimum from 390 to 750 nm, and its place is only rough.", "r²SCAN misplaces the f levels of La, so the transitions from or to them are unreliable.", "The lowest plasmon is taken as the first energy at which ε₁ rises through zero with an ε₂ under 2, or under 5 if that zero is sharp. The strongest peak of energy loss can lie far higher. Over 8 eV ε₁ often grazes zero, so the plasmon can be many eV wide, and another zero could have counted. Its energy hasn't been tested against measurement."], "structure": {"cell": {"a": 5.338, "c": 13.108}, "sites": [["La", "2c", 0, 0, 0.2478], ["La", "2d", "1/3", "2/3", 0.0794], ["La", "2d", "1/3", "2/3", 0.5816], ["Zn", "1a", 0, 0, 0], ["Zn", "1b", 0, 0, 0.5], ["Zn", "2d", "1/3", "2/3", 0.8305], ["Al", "2d", "1/3", "2/3", 0.3307]], "relaxed_in": "r²SCAN", "starting_structure": "a calculated one from the Alexandria database"}, "values": {"unscreened_plasma_energy_of_free_electrons_eV": 3.05, "polarisation_of_plasmon_and_onset": "none, as they are those of the mean ε", "lowest_plasmon_eV": 11.85, "interband_onset_eV": null, "reflectance_percent": {"450 nm": 63, "550 nm": 61, "633 nm": 58, "650 nm": 59}, "permittivity_at_633_nm": {"ε1": -3.3, "ε2": 22}, "dip_in_reflectance": {"wavelength_nm": 620, "reflectance_percent": 58}, "interband_ε2": {"0.5 eV": 43, "0.75 eV": 26, "1 eV": 34, "1.25 eV": 38, "1.5 eV": 32, "2 eV": 22, "3 eV": 9.1, "5 eV": 5.3}, "plasmonic_quality_−ε1/ε2_at_633_nm": 0.15, "colour_CIELAB": {"L*": 82, "a*": -3, "b*": -2, "C*": 4}, "sunlight_absorbed_by_an_opaque_piece_percent": 38, "daylight_through_a_10_nm_film_percent": 19, "width_of_hyperbolic_range_eV": 0.0, "absorption_of_a_small_sphere_in_water_um2_per_um3": {"400 to 700 nm": 17, "700 to 1350 nm": 4.3}, "mean_interband_ε2_from_800_to_2500_nm": 33}, "ground_state": {"method": "r²SCAN", "program": "dft", "energy_above_hull_meV_per_atom": 32, "magnetic_order": "none"}, "notes_on_the_results": {"notes": ["The free electrons' plasma energy is 3.05 eV (3.1 across c and 3.0 along c). The mean ε₁ first rises through zero at 0.74 eV, but with an ε₂ of 28 that is too damped to count as a plasmon. The lowest zero that is sharp, or has little loss, is the plasmon at 11.85 eV.", "Up to 8 eV, the mean ε₂ of the transitions between bands has local peaks of 39 at 1.3 eV and 6.3 at 5.3 eV. It is already over 1 at 0.3 eV, the lowest energy that is looked at, so no onset is given. A clear window, in which it stays under 1 just above the plasmon, is looked for only where the plasmon lies under 5 eV.", "Between 0.5 and 5 eV, a small sphere of it in water absorbs with its most prominent peak at 4.76 eV, where its cross-section for each volume is 91 μm² per μm³ and ε is −1.9 + 5.0i for the polarisation that absorbs most. The sphere's plasmon needs ε₁ near −3.5 and a small ε₂."]}, "run_times": {"this_property": ["r²SCAN single point with independent-particle optics (12 atoms, 243 k-points, 224 bands, k·p interpolation between the k-points): 3.4 min on 4 vCPUs (AMD EPYC)."]}}